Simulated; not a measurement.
{"formula": "Cr5Mn", "space_group": "C2/m", "property": "magnetocrystalline anisotropy and orbital moments", "method": {"name": "r²SCAN with spin–orbit coupling, in the projected form, by second variation, summed by tetrahedra, without the spins' canting", "program": "dft", "known_error": "On 20 ferromagnetic metals in our tests, given their measured structures and orders, it had the measured easy direction for 16 and the anisotropy constant within a factor of two for 10, but another order can reverse its sign. r²SCAN has no unique form for spins that can tilt. On 60 random magnets with small cells, in the DFT code but with smearing, older PAW data and coarser k-meshes, the spin–orbit part in its multicollinear form, which we trust less, differed from the projected form's by a median of 21%, and had the other sign for 6."}, "notes": ["The anisotropy is for 0 K, and includes the dipolar energy. We haven't tested the orbital moments against measurements.", "The remaining notes are on the crystal's structure and ground state.", "r²SCAN puts the magnetic metals Cr, Fe and Co too low in energy beside many of their compounds, so one that has been made can seem unstable, most of all where that element is among its competing phases.", "r²SCAN can give a metal moments that are too large, or that the real one lacks, and can choose the wrong order.", "r²SCAN's large moments on Cr made several metals' volumes over 5% too large in our tests."], "structure": {"cell": {"a": 9.466, "b": 2.979, "c": 5.969, "beta": 108.37}, "sites": [["Cr", "2a", 0, 0, 0], ["Cr", "4i", 0.3329, 0, 0.6678], ["Cr", "4i", 0.3323, 0, 0.165], ["Mn", "2c", 0, 0, 0.5]], "relaxed_in": "r²SCAN", "starting_structure": "a calculated one from the Alexandria database"}, "values": {"anisotropy_constant_MJ_per_m3": 0.04, "anisotropy_energy_meV_per_magnetic_atom": 0.0033, "easy_axis": "[1 0 0.47]", "hard_axis": "[0.01 0 1]", "direction_is_clear_of_the_k_point_error": true, "orbital_moments_μB": {"spins along [1 0 0.47]": {"Cr1": -0.012, "Cr2": -0.012, "Cr3": -0.011, "Mn": 0.007}, "spins along b": {"Cr1": -0.012, "Cr2": -0.012, "Cr3": -0.011, "Mn": 0.007}}}, "ground_state": {"method": "r²SCAN", "program": "dft", "energy_above_hull_meV_per_atom": 26, "magnetic_order": "antiferromagnetic"}, "notes_on_the_results": {"notes": ["In the calculated order, spins are opposed in all of the Cr3–Cr3 pairs at 2.57 Å and in all of the Cr2–Cr3 pairs at 2.58 Å. An element's sites are numbered as they come in the structure. The real crystal's pattern can be another.", "Spin–orbit coupling is added to the collinear state by second variation. In r²SCAN the spin moments within atomic spheres are Cr1 ±2.68, Cr2 ±2.65, Cr3 ±2.60, Mn ±3.49 μB. The magnetic atoms are taken to be those of Cr1, Cr2, Cr3 and Mn.", "The easiest direction is [1 0 0.47]. Spins along b cost 0.0033 meV per magnetic atom more, and along [0.01 0 1], the hardest, 0.0039. The barrier between the first two is K = 0.0397 MJ/m³, to within about 0.0064 from the k-points and how they are summed.", "In meV per magnetic atom, the energy along b less that along [1 0 0.47] is made of +0.0059 from spin–orbit coupling in second variation with smearing, −0.0002 from removing the smearing and −0.0024 from the dipolar fields between the atoms (without a sample's shape). Half the change in each element's spin–orbit energy is Cr +0.0027, Mn +0.0032. That splits what two elements cause together equally between them, and would add up to the first part if second order were exact.", "Orbital moments are means over a site's atoms, projected on orthogonalised (Löwdin) atomic orbitals, in second variation, and positive where parallel to the atom's spin.", "The dipolar part is summed over the spin density of the run without spin–orbit coupling. It leaves out each atom's field on itself, taking an atom to be all the points that lie nearest to it.", "In its projected form, r²SCAN sees the spin density only along the direction that is being tested, so a tilt of the spins away from that direction has no exchange field. Symmetry lets the spins cant when they lie along some of these directions. The projected form leaves out the energy of that canting, which can exceed the whole anisotropy, and reverse its sign.", "The finest k-mesh has 2,240 points. The directions' energies are summed on it by tetrahedra, which have no smearing but converge more slowly with the k-mesh. The density, the spin and orbital moments and the elements' shares have a Gaussian smearing of 0.1 eV. The PAW data and the cutoff, of 528 eV, are the defaults of the DFT code."]}, "run_times": {"this_property": ["r²SCAN single point (12 atoms, 280 k-points, spin-polarised): 21 s on 8 vCPUs (Intel Xeon).", "NumPy and SciPy, dipolar sum over the spin density: 4 s on 8 vCPUs (Intel Xeon).", "r²SCAN single point with force-theorem magnetic anisotropy, continued from the converged state (12 atoms, 280 k-points, 2,240-point k-mesh for the non-self-consistent bands, spin-polarised): 5.0 min on 8 vCPUs (Intel Xeon).", "Together these used 43 vCPU-minutes."]}}